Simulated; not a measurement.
{"material": "amorphous SiO₂/largely crystalline HfO₂ with an oxide layer of 50% Ge and 50% Y", "family": "dipole layers between amorphous silica and largely crystalline hafnia", "design": {"dopant": "Y", "codopant": "Ge", "share": 50}, "added_cations_1e14_per_cm2": {"Ge": 3.63, "Y": 3.63}, "method": "Learned potentials made this structure. NEP89 quenched the two films, and PET-MAD relaxed them, and then, with every mass set to 25 u, melted the middle of the stack at 5000 K, held it at 3200 K for 4.5 ps, cooled it to 1400 K in 9 ps and then to 100 K, and relaxed it. r²SCAN at 500 eV (PAW, Γ point, dipole correction) then relaxed it for up to 12 steps, towards 0.12 eV/Å. Atoms tagged 0 stayed where the potentials put them, and those tagged 2 moved as one body. The undoped stacks' and crystalline oxides' values were calculated beforehand in the DFT code, with the same PAW files. A threshold shift is the vacuum step of a blank, which is the same stack with a layer of HfO₂, less this stack's.", "check_against_measurements": "This method missed its check: for six elements, differences between mean shifts were 0.32 V off, where 0.25 was allowed and predicting no change gives 0.44. That supports a large change's direction, and not its size. The other quantities are unchecked. No measured shift was compared for Ge. Measured with Y alone, in other stacks: −0.14 V for 0.1 nm of its oxide, and −0.22 V for 0.7 nm (Zheng et al., IEEE Transactions on Electron Devices, 2022).", "limits": "There is no silicon channel, gate metal or fixed charge, and the layer was put at the interface by hand. The potentials have no explicit long-range electrostatics. PET-MAD's energies favour large dipoles more than r²SCAN's do, so it probably exaggerates differences between layers. The slab's free faces can set its gap. The melt's height is fixed by an assumed volume for each oxide, which the added thickness mostly repeats.", "note": "This is one small glass. Its step scatters from glass to glass by 0.6 to 1.2 V, depending on the layer, so only the mean of many is a prediction. A state's shares are as the DFT code divides it among the atoms, and another division would give other shares.", "zero_of_the_shifts": "The blank only adds HfO₂ to HfO₂, which should shift nothing, yet its vacuum step lies 0.26 ± 0.05 V from that of the stack with no layer, for an unknown cause. So the zero of these shifts is unsure by about that much, and those from the blank were mostly more negative than the measured ones. This layer's mean shift is negative from the blank and positive from the stack with no layer, so the calculation doesn't show which way it moves a threshold.", "threshold_shift_of_all_cells_V": {"mean": -0.162, "standard_error": 0.073, "cells": 127, "mean_from_the_stack_with_no_layer": 0.098}, "r2SCAN": {"vacuum_step_hafnia_less_silica_eV": -0.254, "slab_gap_eV": 3.559, "highest_filled_state_shares": {"O": 0.96, "Si": 0.0, "Hf": 0.04, "Y": 0.0, "Ge": 0.0}, "lowest_empty_state_shares": {"O": 0.61, "Si": 0.2, "Hf": 0.01, "Y": 0.02, "Ge": 0.16}, "threshold_shift_V": -1.334, "largest_force_left_eV_per_angstrom": 0.083, "dopants": {"Ge": {"effective_coordination_number": 4.2, "oxygen_bond_angstrom": 1.775, "share_of_its_oxygens_on_Si": 0.29, "share_of_its_oxygens_on_Hf": 0.47}, "Y": {"effective_coordination_number": 5.1, "oxygen_bond_angstrom": 2.254, "share_of_its_oxygens_on_Si": 0.25, "share_of_its_oxygens_on_Hf": 0.7}}, "Si_O_Si_bridges": 43, "oxygens_on_one_Si": 10, "O_O_bonds": 0}, "structure_from_the_learned_potentials": {"cell_angstrom": [10.5, 10.5, 29.0], "elements": "O Si O O Si O O O O O O O Si Si O O Si Si O O Si O O O O O O Si Si O Si Si O Si Si Si O Si O O O Si Si O O O O O Si Si O O Si Si O O O O O O Si O O O O Si O O O O Si O O O O Hf O O Hf O O O O O O O Hf O O O O O O Hf O O O O Hf O O O Hf Hf O O Hf Hf O O O O O O O O Hf O Hf O Hf Hf O Hf O Hf O Hf O Hf Hf O Hf O O Hf O Hf Hf O O Hf O Hf O Y O O O O Y Ge O Ge O O O O Y O Y Ge Ge O O O", "tags": "1110101000100111000001001001111110110001010111110001001000010100101100101222221122111122212121221122121111222111111212221222212121112121222112111111111111111111111111", "positions_angstrom": [[3.849, 4.686, 12.828], [2.09, 8.034, 11.856], [0.026, 1.888, 10.91], [10.174, 3.996, 5.14], [0.598, 0.794, 15.211], [6.128, 1.006, 5.618], [4.928, 1.956, 9.423], [4.032, 7.667, 8.241], [0.287, 7.834, 7.456], [8.171, 8.088, 7.806], [5.88, 8.177, 12.171], [9.475, 1.37, 5.532], [5.433, 10.312, 6.512], [3.882, 3.272, 9.243], [9.806, 8.484, 9.78], [8.98, 10.043, 11.706], [9.619, 8.668, 8.206], [2.504, 10.096, 6.774], [2.319, 4.42, 5.519], [2.261, 8.677, 5.972], [0.765, 8.012, 5.912], [6.835, 7.047, 9.85], [1.303, 0.606, 6.401], [10.314, 9.224, 5.301], [8.412, 7.483, 11.839], [5.412, 8.695, 6.195], [7.575, 3.194, 5.442], [2.26, 5.013, 12.858], [4.79, 9.397, 11.802], [4.514, 4.346, 10.323], [6.873, 7.005, 11.465], [6.386, 1.623, 12.952], [10.386, 4.134, 9.679], [4.936, 7.294, 6.937], [5.102, 4.376, 11.841], [0.948, 3.227, 10.522], [6.409, 2.52, 7.744], [6.594, 1.3, 8.806], [6.242, 6.45, 7.384], [2.341, 2.83, 9.744], [8.523, 5.543, 8.364], [9.567, 8.573, 11.374], [10.264, 0.127, 6.185], [7.896, 1.189, 9.688], [5.6, 2.922, 12.365], [3.326, 8.991, 12.484], [6.274, 5.548, 11.909], [8.643, 4.71, 15.747], [9.132, 2.937, 5.849], [0.816, 5.0, 5.772], [6.099, 10.469, 7.995], [2.399, 7.968, 10.267], [6.217, 2.586, 6.119], [9.75, 4.507, 8.238], [2.162, 6.586, 12.524], [9.269, 3.171, 7.453], [0.504, 5.069, 7.37], [4.152, 6.164, 6.061], [0.719, 6.55, 5.208], [4.518, 9.466, 10.21], [3.755, 4.588, 6.291], [2.017, 0.973, 16.087], [2.544, 9.824, 8.366], [3.454, 4.271, 7.855], [0.552, 8.519, 12.034], [7.463, 6.754, 8.377], [2.951, 7.825, 18.044], [9.208, 9.329, 18.308], [3.888, 0.28, 6.371], [4.923, 3.544, 5.793], [3.382, 8.746, 9.248], [9.679, 10.195, 7.648], [6.881, 6.56, 17.491], [2.724, 2.432, 21.84], [10.499, 2.424, 22.034], [4.129, 7.674, 22.33], [2.757, 0.676, 23.791], [8.008, 0.676, 23.791], [0.078, 4.123, 18.695], [1.224, 9.806, 18.444], [10.492, 5.921, 22.039], [8.002, 4.175, 23.805], [6.706, 4.211, 19.311], [4.433, 5.846, 18.247], [6.487, 9.617, 18.05], [0.72, 9.748, 14.685], [9.376, 4.171, 22.33], [2.753, 4.173, 23.8], [0.318, 0.669, 23.849], [1.53, 4.294, 19.997], [2.716, 5.918, 21.843], [6.595, 7.643, 19.705], [7.966, 5.919, 21.844], [7.774, 5.982, 19.564], [7.975, 2.435, 21.844], [10.499, 9.419, 22.031], [4.037, 7.713, 20.202], [6.223, 4.124, 16.295], [1.466, 2.424, 23.422], [8.005, 7.672, 23.795], [1.228, 5.861, 18.073], [5.564, 7.679, 23.86], [5.122, 7.826, 18.088], [10.188, 0.678, 18.3], [9.051, 2.564, 18.152], [9.114, 4.14, 20.205], [4.129, 4.175, 22.329], [6.717, 2.427, 23.427], [5.245, 9.423, 22.038], [0.561, 3.698, 16.677], [9.1, 0.728, 20.084], [9.344, 5.913, 18.265], [9.103, 7.643, 20.183], [3.978, 4.168, 20.082], [6.612, 1.505, 14.526], [0.314, 7.672, 23.855], [5.043, 3.936, 17.959], [5.568, 0.675, 23.852], [9.38, 7.67, 22.327], [5.562, 4.175, 23.859], [7.732, 9.363, 19.694], [4.134, 0.677, 22.326], [2.753, 7.672, 23.797], [6.712, 5.924, 23.43], [5.25, 2.428, 22.037], [7.724, 2.46, 19.689], [5.242, 5.927, 22.044], [2.731, 9.259, 19.751], [2.723, 9.422, 21.842], [2.744, 6.022, 19.534], [0.04, 7.682, 18.627], [6.614, 1.902, 17.783], [1.465, 9.419, 23.422], [10.058, 7.045, 14.243], [7.975, 9.422, 21.843], [2.759, 2.506, 19.808], [0.311, 4.171, 23.856], [9.386, 0.671, 22.325], [6.715, 9.424, 23.424], [3.382, 0.632, 20.345], [1.382, 7.636, 20.087], [1.461, 5.919, 23.426], [6.716, 6.635, 14.685], [2.028, 3.083, 15.612], [1.4, 4.091, 11.828], [0.134, 5.733, 15.837], [0.38, 7.949, 16.548], [7.887, 1.87, 12.313], [1.739, 4.746, 14.381], [4.74, 8.485, 16.085], [6.399, 8.685, 14.703], [8.941, 1.186, 11.138], [9.831, 0.921, 16.253], [5.478, 0.628, 18.499], [1.033, 2.089, 18.859], [4.108, 9.931, 18.243], [6.467, 0.71, 20.022], [0.716, 2.035, 14.228], [2.644, 9.26, 16.523], [5.534, 0.199, 12.485], [7.902, 2.499, 16.08], [9.946, 8.53, 15.084], [7.14, 5.617, 16.002], [8.383, 9.22, 15.164], [3.479, 3.687, 16.708], [4.31, 2.072, 18.533]]}, "structure_after_r2SCAN": {"cell_angstrom": [10.5, 10.5, 29.0], "elements": "O Si O O Si O O O O O O O Si Si O O Si Si O O Si O O O O O O Si Si O Si Si O Si Si Si O Si O O O Si Si O O O O O Si Si O O Si Si O O O O O O Si O O O O Si O O O O Si O O O O Hf O O Hf O O O O O O O Hf O O O O O O Hf O O O O Hf O O O Hf Hf O O Hf Hf O O O O O O O O Hf O Hf O Hf Hf O Hf O Hf O Hf O Hf Hf O Hf O O Hf O Hf Hf O O Hf O Hf O Y O O O O Y Ge O Ge O O O O Y O Y Ge Ge O O O", "tags": "1110101000100111000001001001111110110001010111110001001000010100101100101222221122111122212121221122121111222111111212221222212121112121222112111111111111111111111111", "positions_angstrom": [[3.836, 4.72, 12.799], [2.081, 8.061, 11.824], [0.024, 1.903, 10.889], [10.174, 3.996, 5.14], [0.482, 0.776, 15.046], [6.128, 1.006, 5.618], [4.927, 1.957, 9.416], [4.032, 7.667, 8.241], [0.287, 7.834, 7.456], [8.171, 8.088, 7.806], [5.86, 8.206, 12.112], [9.475, 1.37, 5.532], [5.433, 10.312, 6.512], [3.878, 3.272, 9.243], [9.806, 8.491, 9.773], [8.981, 10.066, 11.689], [9.619, 8.668, 8.206], [2.504, 10.096, 6.774], [2.319, 4.42, 5.519], [2.261, 8.677, 5.972], [0.765, 8.012, 5.912], [6.826, 7.052, 9.836], [1.303, 0.606, 6.401], [10.314, 9.224, 5.301], [8.396, 7.509, 11.808], [5.412, 8.695, 6.195], [7.575, 3.194, 5.442], [2.248, 5.049, 12.824], [4.779, 9.418, 11.738], [4.51, 4.358, 10.3], [6.862, 7.025, 11.454], [6.347, 1.628, 12.892], [10.376, 4.14, 9.673], [4.936, 7.294, 6.937], [5.09, 4.406, 11.821], [0.95, 3.237, 10.507], [6.409, 2.52, 7.744], [6.594, 1.3, 8.806], [6.242, 6.45, 7.384], [2.337, 2.829, 9.73], [8.523, 5.543, 8.364], [9.558, 8.591, 11.362], [10.264, 0.127, 6.185], [7.891, 1.185, 9.687], [5.588, 2.954, 12.34], [3.316, 9.031, 12.424], [6.266, 5.565, 11.878], [8.471, 4.727, 15.562], [9.132, 2.937, 5.849], [0.816, 5.0, 5.772], [6.099, 10.469, 7.995], [2.385, 7.955, 10.238], [6.217, 2.586, 6.119], [9.75, 4.507, 8.238], [2.163, 6.626, 12.509], [9.269, 3.171, 7.453], [0.504, 5.069, 7.37], [4.152, 6.164, 6.061], [0.719, 6.55, 5.208], [4.518, 9.464, 10.152], [3.755, 4.588, 6.291], [1.884, 0.962, 15.945], [2.544, 9.824, 8.366], [3.454, 4.271, 7.855], [0.553, 8.557, 11.994], [7.463, 6.754, 8.377], [2.77, 7.804, 17.874], [9.038, 9.311, 18.134], [3.888, 0.28, 6.371], [4.923, 3.544, 5.793], [3.37, 8.737, 9.235], [9.679, 10.195, 7.648], [6.716, 6.562, 17.321], [2.519, 2.408, 21.659], [10.293, 2.4, 21.854], [3.923, 7.649, 22.149], [2.551, 0.651, 23.61], [7.802, 0.652, 23.61], [-0.094, 4.097, 18.535], [1.054, 9.781, 18.271], [10.287, 5.896, 21.858], [7.797, 4.151, 23.625], [6.543, 4.189, 19.151], [4.269, 5.836, 18.092], [6.339, 9.588, 17.818], [0.636, 9.723, 14.543], [9.17, 4.147, 22.15], [2.547, 4.148, 23.62], [0.112, 0.645, 23.669], [1.364, 4.262, 19.822], [2.51, 5.894, 21.662], [6.411, 7.634, 19.539], [7.76, 5.894, 21.664], [7.591, 5.967, 19.395], [7.769, 2.41, 21.664], [10.293, 9.395, 21.85], [3.85, 7.69, 20.023], [6.054, 4.123, 16.143], [1.26, 2.399, 23.242], [7.799, 7.647, 23.615], [1.048, 5.84, 17.899], [5.358, 7.654, 23.679], [4.932, 7.804, 17.942], [10.03, 0.653, 18.131], [8.903, 2.545, 17.984], [8.94, 4.108, 20.028], [3.923, 4.151, 22.149], [6.511, 2.402, 23.246], [5.039, 9.399, 21.857], [0.364, 3.665, 16.5], [8.927, 0.713, 19.901], [9.163, 5.881, 18.092], [8.914, 7.62, 20.001], [3.806, 4.147, 19.896], [6.512, 1.442, 14.461], [0.108, 7.648, 23.674], [4.886, 3.929, 17.827], [5.363, 0.651, 23.672], [9.175, 7.645, 22.146], [5.356, 4.151, 23.678], [7.554, 9.34, 19.509], [3.928, 0.652, 22.145], [2.547, 7.647, 23.617], [6.507, 5.9, 23.249], [5.044, 2.403, 21.856], [7.561, 2.426, 19.519], [5.036, 5.902, 21.863], [2.552, 9.242, 19.576], [2.517, 9.398, 21.661], [2.556, 5.997, 19.36], [-0.144, 7.657, 18.466], [6.494, 1.87, 17.614], [1.259, 9.395, 23.242], [10.005, 7.023, 14.055], [7.769, 9.398, 21.662], [2.595, 2.477, 19.624], [0.105, 4.146, 23.676], [9.18, 0.647, 22.144], [6.509, 9.399, 23.244], [3.185, 0.612, 20.163], [1.201, 7.607, 19.907], [1.255, 5.895, 23.246], [6.577, 6.678, 14.536], [1.876, 3.062, 15.5], [1.406, 4.135, 11.777], [-0.028, 5.71, 15.697], [0.215, 7.921, 16.39], [7.868, 1.89, 12.301], [1.678, 4.765, 14.315], [4.54, 8.458, 15.936], [6.273, 8.729, 14.691], [8.943, 1.209, 11.144], [9.71, 0.902, 16.077], [5.335, 0.6, 18.313], [0.877, 2.06, 18.676], [3.964, 9.893, 18.105], [6.298, 0.656, 19.848], [0.61, 2.009, 14.054], [2.479, 9.229, 16.353], [5.509, 0.243, 12.355], [7.802, 2.528, 15.952], [9.851, 8.502, 14.902], [6.962, 5.618, 15.834], [8.304, 9.211, 14.942], [3.259, 3.667, 16.663], [4.196, 2.042, 18.389]]}, "run_times": ["melt and quench of 2 cells with the learned potential PET-MAD, 64 runs (166 atoms): 2,985 to 5,822 s each on 4 vCPUs (AMD EPYC, Intel Xeon).", "r²SCAN relaxation, 128 runs (166 atoms): 103 to 894 s each on 16 vCPUs (AMD EPYC, Intel Xeon).", "HSE06 single point, 4 runs (166 atoms): 470 to 863 s each on 16 vCPUs (AMD EPYC, Intel Xeon)."]}